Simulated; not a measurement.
{"formula": "Sr3Au4P2", "space_group": "C2/m", "property": "Mössbauer parameters", "of": {"nucleus": "197Au"}, "method": {"name": "r²SCAN", "program": "dft", "known_error": "Those of linear gold(I) were 11 to 38% too small, and those of square-planar gold(III) up to 1.9 mm/s off, most of all where the measured one is near zero."}, "notes": ["Spin–orbit coupling is left out, which can move the gradients at and beside Au. In our tests it moved some heavy elements' by next to nothing, and Bi's in Bi₂Se₃ by over half.", "The line was fitted to shifts from −1.47 to +2.45 mm/s, so one outside that range may be further off."], "structure": {"cell": {"a": 11.397, "b": 4.419, "c": 8.865, "beta": 105.41}, "sites": [["Sr", "2a", 0, 0, 0], ["Sr", "4i", 0.335, 0, 0.3402], ["Au", "4i", 0.0566, 0, 0.3763], ["Au", "4i", 0.2828, 0, 0.9277], ["P", "4i", 0.3934, 0, 0.7185]], "relaxed_in": "r²SCAN", "starting_structure": "a calculated one from the Alexandria database"}, "values": {"sites": {"Au1": {"isomer_shift_mm_per_s": null, "quadrupole_splitting_mm_per_s": 5.67, "Vzz_1e21_V_per_m2": 52.8, "asymmetry": 0.27, "Vzz_axis": "at 89° to its shortest bond (to P)"}, "Au2": {"isomer_shift_mm_per_s": null, "quadrupole_splitting_mm_per_s": 5.18, "Vzz_1e21_V_per_m2": 46.9, "asymmetry": 0.51, "Vzz_axis": "at 89° to its shortest bond (to P)"}}}, "ground_state": {"method": "r²SCAN", "program": "dft", "energy_above_hull_meV_per_atom": 23, "magnetic_order": "none"}, "notes_on_the_results": {"notes": ["The parameters are for atoms at rest. Velocities are for the γ ray of 77.3 keV. The splitting has the sign of eQVzz, for the ground level's tabulated quadrupole moment Q of +547 mb (Stone, IAEA, INDC(NDS)-0833, 2021). A site's number counts its element's sites in the structure's order.", "At Au1 the isomer shift comes out as +3.99 mm/s.", "At Au2 the isomer shift comes out as +4.72 mm/s.", "By Löwdin's projections in the DFT code, Au1's d orbitals hold 9.63 electrons, and dxy + dx²−y² − (dxz + dyz)/2 − dz² is −0.05, with z along the axis of Vzz; Au2's d orbitals hold 9.68 electrons, and dxy + dx²−y² − (dxz + dyz)/2 − dz² is −0.04, with z along the axis of Vzz. These counts move charge from anions to cations, so they compare only between sites with like neighbours, and to about 0.03 electron. A positive imbalance makes Vzz more positive, but uneven p orbitals, which aren't counted, often outweigh it.", "The isomer shift is against a source in Pt, from the density at the nucleus by a straight line that is fitted to the measured shifts of 12 sites. It misses those by nearly a fifth of their range, so the shift isn't given as a value."]}, "run_times": {"this_property": ["r²SCAN single point with electric field gradients (9 atoms, 1,920 k-points): 52 s on 16 vCPUs (Intel Xeon).", "r²SCAN single point with electric field gradients on a coarser k-mesh as a check (9 atoms, 972 k-points): 89 s on 4 vCPUs (Intel Xeon).", "r²SCAN single point (9 atoms, 480 k-points): 19 s on 16 vCPUs (AMD EPYC).", "Together these used 25 vCPU-minutes."]}}